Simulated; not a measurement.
{"formula": "Li6MgCl8", "space_group": "Fm-3m", "property": "lattice thermal conductivity", "of": {"temperature_K": 300}, "method": {"name": "the phonons' Boltzmann equation with three-phonon, four-phonon and isotope scattering, and wave-like tunnelling between branches, on forces from r²SCAN", "program": "The DFT code, phono3py 4.13 and FourPhonon 1.3, with our own scripts for the force constants", "known_error": "In our tests near 300 K, some in PBEsol, crystals that were too anharmonic for this method or had imaginary modes came out at 0.3 to 4 times the measured value."}, "notes": ["The crystal is taken as perfectly ordered, and any mixing of its elements on one kind of site, as in a solid solution, would usually lower the conductivity, and greatly if their masses differ widely.", "An element's sites are numbered in the order in which the structure lists them.", "Wavevectors q are in the reciprocal axes of the conventional cell.", "The remaining notes are on the crystal's structure and ground state.", "The gap of a halide in r²SCAN is typically 25 to 35% too narrow, by our tests."], "caution": "Some of these results are doubtful; see the notes after them.", "structure": {"cell": {"a": 10.269}, "sites": [["Li", "24d", 0, 0.25, 0.25], ["Mg", "4a", 0, 0, 0], ["Cl", "8c", 0.25, 0.25, 0.25], ["Cl", "24e", 0.2422, 0, 0]], "relaxed_in": "r²SCAN", "starting_structure": "a calculated one, made by putting other elements into a structure from the Materials Project or the Crystallography Open Database and relaxing it with the learned potential PET-OMat"}, "values": {"conductivity_W_per_m_K": null}, "ground_state": {"method": "r²SCAN", "program": "dft", "energy_above_hull_meV_per_atom": 0, "magnetic_order": "none"}, "notes_on_the_results": {"notes": ["The conductivity isn't settled, since at 300 K the calculated widths of its phonons are on average 15.0% of their frequencies, counting none as over 100%, and we trust this perturbation theory only up to 8%. Without four-phonon scattering, whose calculated rates are unsure once they are so high, the mean width would be 6.1%. The fitted force constants give no imaginary phonon.", "The solution itself came to 1.33 W/(m K), as a mean over directions. That and the figures below may be far off, and count as no values. In our tests, crystals that were too anharmonic mostly came out at 0.4 to 0.9 times their measured conductivities, but CuI at 4 times. The force constants were fitted to the forces in 42 randomly displaced supercells, with Born charges found by perturbation theory with r²SCAN.", "The heat capacity is 2.12 MJ/(m³ K). In displacements as large as classical thermal motion's, the cubic forces are 22% of the harmonic ones. The strongest bonds set that figure, which says little of a loosely held atom. Over all the modes, most of which carry little heat, the phonons' widths are on average 15.0% of their frequencies, and would be 6.1% without four-phonon scattering. Four-phonon collisions make 16% of the scattering of those that carry the heat.", "Half of the heat is carried by phonons below 63 cm⁻¹, and nine tenths below 158, in a spectrum that reaches 399. Half is carried by free paths of over 6.9 nm, in modes that hold 1.1% of the heat capacity. Half is carried by phonons that are faster than 2.9 km/s, and half by those that live longer than 2.2 ps. These medians follow whichever modes still carry the heat, so more scattering can raise them.", "By frequency, in steps of 50 cm⁻¹ from zero, the shares of the heat are 34, 43, 11, 5, 1 and 2%, with 4% above 300. By branch, counted from the lowest at each wavevector, the first 6 carry 17, 33, 26, 2, 1 and 1%, and the other 39 together 20%.", "These are the 8 modes with the largest shares of the heat on this mesh of 729 wavevectors, each with its number of equivalent wavevectors, its frequency, speed and lifetime, and their joint share: branch 3 at q = (1/9, 1/9, 1/9), ×8, 33 cm⁻¹, 5.2 km/s, 9.4 ps, 8.6%; branch 2 at q = (2/9, 2/9, 0), ×12, 33 cm⁻¹, 3.3 km/s, 9.0 ps, 3.8%; branch 1 at q = (2/9, 0, 0), ×6, 23 cm⁻¹, 3.2 km/s, 15 ps, 3.6%; branch 2 at q = (2/9, 0, 0), ×6, 23 cm⁻¹, 3.2 km/s, 15 ps, 3.6%; branch 2 at q = (4/9, 2/9, 0), ×24, 52 cm⁻¹, 3.1 km/s, 5.9 ps, 3.5%; branch 3 at q = (1/3, 1/9, 1/9), ×24, 59 cm⁻¹, 4.6 km/s, 2.2 ps, 3.3%; branch 3 at q = (2/9, 2/9, 0), ×12, 52 cm⁻¹, 4.7 km/s, 3.6 ps, 3.1%; branch 2 at q = (5/9, 1/3, 1/9), ×48, 66 cm⁻¹, 2.9 km/s, 2.5 ps, 2.6%. The modes nearest Γ also stand for the longer waves that the mesh misses, so their shares, and those of the lowest frequencies, depend on the mesh. The four-phonon rates are sampled at random, so the lifetime and share of a mode that is scattered mostly that way can be far off.", "It would be 17% higher without four-phonon scattering, the same with one isotope of each element, and the same by relaxation times, which treat every collision as resisting the flow. Tunnelling between modes gives 32% of it, or 0.42 W/(m K), which is left out of the shares of the heat above. Our own correction for the longest sound waves, which phono3py's mesh samples poorly, gives 7% of the conductivity. In grains of 100 nm, whose walls scatter every phonon, it is 1.21 W/(m K), or 91% as much. That includes 0.42 W/(m K) of tunnelling, which was calculated again with the walls' scattering added to the modes' widths. Of the heat in those grains, tunnelling aside, half is carried below 66 cm⁻¹ and nine tenths below 171, and the lowest three branches carry 72%. Tunnelling isn't calculated again for the mean values without four-phonon scattering and with one isotope of each element, but is held at 0.42 W/(m K).", "By the fitted force constants, the lowest optical mode at Γ is 110 cm⁻¹, with 100% of its kinetic energy on Cl (100% on Cl2); and the lowest mode of the waves that double the cell, at L, is 64 cm⁻¹, moving the atoms mostly across the wavevector, with 83% of its kinetic energy on Cl (66% on Cl2 and 17% on Cl1) and 11% on Mg. A mode can be low because its atoms are heavy, so these shares needn't show which atom is held most loosely.", "At 300 K its phonons are strongly damped. Heat then also shifts their frequencies, which is left out, and can change the value by a third or more.", "A separate calculation of its harmonic spectrum, by frozen waves, found no imaginary mode at its own wavevectors."]}, "run_times": {"this_property": ["Drawing of randomly displaced supercells: 1 s on 4 vCPUs (Intel Xeon).", "r²SCAN single point, 28 runs: from 14 s (60 atoms, 2 k-points) to 28 s (75 atoms, 2 k-points) on 4 vCPUs (Intel Xeon), summing to 9.5 min.", "r²SCAN single point, 18 runs: from 3 s (60 atoms, 4 k-points) to 23 s (75 atoms, 4 k-points) on 16 vCPUs, summing to 3.2 min.", "r²SCAN DFPT permittivity and Born charges with their ground state (15 atoms, 4×4×4 k-mesh, further k-points of its own for the field's response): 5 s on 16 vCPUs (AMD EPYC).", "phono3py and FourPhonon, phonon Boltzmann transport with three-phonon scattering and randomly sampled four-phonon processes, after a fit of force constants to given forces (15 atoms, 729 three-phonon q-points): 2.0 min on 16 vCPUs (AMD EPYC).", "Together these used 2.0 vCPU-hours."]}}